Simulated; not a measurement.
{"formula": "CaRh6As4", "space_group": "P-6m2", "property": "phonon-limited electrical resistivity", "method": {"name": "Harmonic phonons and their coupling to the electrons by linear response in r²SCAN, without spin–orbit coupling, and then the Boltzmann equation, whose result our own script scales to the converged plasma energy", "program": "dft", "known_error": "In our tests it gave 0.35 to 1.6 times the measured resistivities of 37 compounds, and typically 0.85 times."}, "notes": ["The mesh of phonons stands for a supercell 11 Å wide. The electrons' smearing of 0.4 eV, with which the phonons were calculated, can hide a weak charge-density wave. For the sums over the Fermi surface, the phonons and their coupling were interpolated onto a much denser mesh.", "The resistivity that is given without an axis is the inverse of the conductivity's mean over directions, the mean free path is a mean too, and the plasma energy a root mean square.", "In our tests on 20 superconductors, λ in r²SCAN was typically 1.5 times the value inferred from experiment."], "structure": {"cell": {"a": 7.229, "c": 3.772}, "sites": [["Ca", "1a", 0, 0, 0], ["Rh", "3j", 0.5347, 0.4653, 0], ["Rh", "3k", 0.1999, 0.8001, 0.5], ["As", "1c", "1/3", "2/3", 0], ["As", "3k", 0.8118, 0.1882, 0.5]], "relaxed_in": "r²SCAN", "starting_structure": "a measured one from the Crystallography Open Database"}, "values": {"resistivity_300K_microohm_cm": 63, "resistivity_by_axis_300K_microohm_cm": {"a": 62, "c": 66}, "resistivity_rise_300K_percent_per_K": 0.36, "resistivity_77K_microohm_cm": 11, "resistivity_of_8nm_wire_along_best_of_three_axes_300K_microohm_cm": 84, "current_weighted_mean_free_path_300K_nm": 3.4, "drude_lifetime_300K_fs": 8.2, "electronic_thermal_conductivity_by_wiedemann_franz_300K_W_per_m_K": 12, "plasma_energy_eV": 3.1, "plasma_energy_by_axis_eV": {"a": 3.1, "c": 3.0}, "root_mean_square_fermi_speed_1e6_m_per_s": 0.34, "states_of_both_spins_at_fermi_level_per_eV_per_atom": 0.49, "electron_phonon_coupling_lambda": 0.52, "transport_electron_phonon_coupling": 0.54, "phonon_energy_below_which_half_of_the_transport_coupling_lies_meV": 16, "phonon_energy_below_which_half_of_the_resistivity_at_77K_lies_meV": 13}, "ground_state": {"method": "r²SCAN", "program": "dft", "energy_above_hull_meV_per_atom": 0, "magnetic_order": "none"}, "notes_on_the_results": {"notes": ["In μΩ cm, the resistivity is 1207 times the transport coupling, λ_tr, over the square of the plasma energy in eV, times 0.96 for how fully 300 K excites the phonons, and times 0.95 for the rest: the current favours the states that scatter least, and the bands change within kT of the Fermi level. The rise with temperature and the value at 77 K are by Ziman's formula, which at 77 K lay 10 to 80% above the full Boltzmann equation in our tests.", "The wire is a square one along a, the best of three directions at right angles, whose walls scatter every electron diffusely. Wires in other directions may differ: in our two tests on cubic metals, they gave up to 7% more in NiAl, and about twice as much in ReO₃.", "The mean free path isn't scaled to the converged plasma energy, and its convergence with the mesh for the Fermi surface wasn't checked. With an eighth of the points on the mesh for the Fermi surface, the resistivity comes out 6% lower, and changes by up to 7% along single directions, and the wire's differs by 6%. The density of states on the mesh for the Fermi surface is 4% above the converged one, so λ is probably about as much too high. The figure that is given for the states at the Fermi level is the converged one, and not the mesh's. The phonons' own mesh wasn't refined. At q = (0, 0, 0.5) and q = (0.5, 0, 0.5) in the reciprocal axes of the cell that is given, where a distortion would double the primitive cell, the phonons are merely interpolated, so an instability there could be missed."]}, "run_times": {"this_property": ["r²SCAN single point, 2 runs (11 atoms): 11 s (96 k-points) and 27 s (637 k-points) on 4 vCPUs (AMD EPYC).", "r²SCAN relaxation (11 atoms, 250 k-points, 2 steps): 22 s on 4 vCPUs (AMD EPYC).", "r²SCAN DFPT electron–phonon coupling with its ground state, Boltzmann resistivity and Eliashberg equations (11 atoms, 324 k-points, 12-point q-mesh, 6,144-point fine k- and q-mesh): 48 min on 60 vCPUs (AMD EPYC).", "Together these used 48 vCPU-hours."]}}